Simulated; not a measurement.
{"material": "amorphous SiO₂/largely crystalline HfO₂ with an oxide layer of U, at 3.6×10¹⁴ cations/cm²", "family": "thinner and thicker dipole layers between amorphous silica and largely crystalline hafnia", "design": {"dopant": "U", "codopant": null, "share": 50, "cations": 4}, "added_cations_1e14_per_cm2": {"U": 3.63}, "method": "Learned potentials made this structure. NEP89 quenched the two films, and PET-MAD relaxed them, and then, with every mass set to 25 u, melted the middle of the stack at 5000 K, held it at 3200 K for 4.5 ps, cooled it to 1400 K in 9 ps and then to 100 K, and relaxed it. r²SCAN at 500 eV (PAW, Γ point, dipole correction) then relaxed it for up to 12 steps, towards 0.12 eV/Å. Atoms tagged 0 stayed where the potentials put them, and those tagged 2 moved as one body. The undoped stacks' and crystalline oxides' values were calculated beforehand in the DFT code, with the same PAW files. A threshold shift is the vacuum step of a blank, which is the same stack with a layer of HfO₂, less this stack's. The blank's layer has as many cations as this one. What HSE06 adds to the blank is taken from a blank with eight. No cell was tested for whether bonds still join the silica to the hafnia.", "check_against_measurements": "At this dose the method failed its check. With La, Al and Y, mean shifts from the blank were 0.165 V off, where predicting no shift gives 0.166, though the three came out in the measured order. From the stack with no layer, which wasn't the check's zero, they were 0.05 V off. The measured values were interpolated or scaled from other doses, and the other elements and quantities are unchecked at this one. No measured shift was compared for U.", "limits": "There is no silicon channel, gate metal or fixed charge, and the layer was put at the interface by hand. The potentials have no explicit long-range electrostatics. PET-MAD's energies favour large dipoles more than r²SCAN's do, so it probably exaggerates differences between layers. The slab's free faces can set its gap. The melt's height is fixed by an assumed volume for each oxide, which the added thickness mostly repeats.", "note": "This is one small glass. Its step scatters from glass to glass by 0.6 to 1.2 V, depending on the layer, so only the mean of many is a prediction. A state's shares are as the DFT code divides it among the atoms, and another division would give other shares.", "zero_of_the_shifts": "The blank only adds HfO₂ to HfO₂, which should shift nothing, yet its vacuum step lies 0.21 ± 0.05 V from that of the stack with no layer, for an unknown cause. So the zero of these shifts is unsure by about that much, and those from the blank were mostly more negative than the measured ones.", "threshold_shift_of_all_cells_V": {"mean": -0.295, "standard_error": 0.068, "cells": 122, "mean_from_the_stack_with_no_layer": -0.094}, "r2SCAN": {"vacuum_step_hafnia_less_silica_eV": -0.978, "slab_gap_eV": 1.207, "highest_filled_state_shares": {"Si": 0.0, "O": 0.95, "Hf": 0.05, "U": 0.0}, "lowest_empty_state_shares": {"Si": 0.0, "O": 0.09, "Hf": 0.0, "U": 0.9}, "threshold_shift_V": -0.678, "largest_force_left_eV_per_angstrom": 0.057, "dopants": {"U": {"effective_coordination_number": 4.2, "oxygen_bond_angstrom": 1.997, "share_of_its_oxygens_on_Si": 0.32, "share_of_its_oxygens_on_Hf": 0.63}}, "Si_O_Si_bridges": 42, "oxygens_on_one_Si": 12, "O_O_bonds": 0}, "structure_from_the_learned_potentials": {"cell_angstrom": [10.5, 10.5, 29.0], "elements": "Si O O Si O O Si O O O O O O O O O O O Si Si O Si O O O O Si Si O O Si O O Si Si O Si O Si Si O O O O Si Si O O O O O O O Si Si O O O Si Si Si O O Si O O O Si O O O Si O O O O Hf O O O O Hf O O O O Hf O O O O O O Hf O Hf O O Hf O O O O Hf Hf Hf Hf Hf O Hf Hf Hf Hf O Hf Hf Hf O Hf O O O O Hf O Hf O O O O O O O O O O Hf O O Hf O Hf O O O U O U O O O O U O U O O O O O", "tags": "0010011010001101100100001001101110110010011110000110110111001001011101011112112111121122221212222122122211212111212211221112211122121222112221121111111111111111", "positions_angstrom": [[9.808, 4.388, 6.278], [6.827, 3.411, 8.072], [1.55, 8.342, 13.534], [0.954, 9.727, 6.725], [6.502, 7.398, 5.729], [4.853, 6.612, 10.157], [2.878, 4.455, 9.447], [2.878, 5.903, 8.634], [8.595, 7.476, 10.076], [0.759, 0.532, 5.74], [5.803, 4.938, 6.281], [9.678, 7.114, 7.733], [3.179, 4.82, 11.003], [4.774, 8.284, 18.843], [9.866, 4.404, 7.893], [3.399, 8.572, 9.342], [7.52, 1.366, 12.023], [4.779, 7.23, 7.567], [6.358, 0.833, 6.713], [8.026, 1.736, 10.503], [8.28, 4.0, 5.884], [10.03, 7.358, 6.17], [0.396, 3.266, 5.785], [7.738, 0.859, 7.612], [1.16, 10.066, 17.992], [0.888, 8.255, 6.044], [6.811, 3.658, 6.475], [1.798, 8.198, 11.945], [2.661, 5.316, 19.894], [4.859, 0.7, 7.43], [10.244, 3.994, 9.416], [6.142, 4.086, 10.813], [7.268, 4.069, 13.349], [3.263, 0.778, 7.864], [5.846, 3.299, 9.388], [3.241, 7.363, 12.003], [3.914, 7.117, 8.91], [10.159, 9.804, 7.747], [7.634, 3.768, 14.914], [6.037, 6.415, 6.925], [4.265, 3.652, 8.891], [8.992, 10.401, 15.662], [9.119, 2.973, 10.137], [1.41, 3.707, 9.374], [4.103, 6.069, 11.502], [0.844, 1.93, 6.59], [7.196, 6.24, 8.083], [6.655, 10.052, 5.732], [10.175, 5.834, 5.604], [9.254, 6.479, 12.492], [10.115, 5.338, 10.284], [2.39, 1.992, 7.153], [2.233, 9.651, 11.351], [8.932, 1.34, 16.38], [7.415, 8.677, 6.127], [8.22, 9.383, 13.098], [8.372, 2.38, 15.255], [3.191, 0.746, 9.472], [9.21, 0.554, 8.259], [8.287, 7.394, 8.502], [8.534, 6.239, 16.454], [6.299, 2.237, 5.869], [8.869, 8.301, 5.482], [3.449, 9.874, 10.311], [10.222, 1.77, 7.79], [5.588, 9.023, 13.752], [6.479, 1.851, 9.858], [5.893, 4.1, 12.449], [7.6, 8.695, 7.769], [8.866, 0.488, 9.836], [2.43, 9.941, 7.393], [9.749, 6.733, 10.97], [2.692, 1.689, 15.568], [0.591, 7.667, 11.026], [6.105, 5.541, 19.742], [6.233, 8.993, 23.506], [3.533, 8.756, 14.271], [4.984, 2.86, 13.016], [2.734, 8.996, 23.508], [9.836, 5.465, 19.938], [1.316, 5.617, 12.795], [7.93, 2.128, 19.494], [7.146, 6.096, 17.273], [4.479, 6.59, 21.504], [1.499, 4.597, 17.426], [3.11, 9.26, 16.051], [4.478, 2.592, 23.08], [9.731, 6.554, 23.465], [0.981, 9.315, 21.695], [2.731, 3.741, 23.518], [9.681, 0.127, 19.828], [6.229, 1.299, 23.451], [6.251, 3.826, 15.769], [2.732, 10.43, 21.975], [0.973, 1.344, 21.495], [6.233, 10.43, 21.978], [4.477, 1.34, 21.495], [10.401, 1.887, 16.864], [9.732, 10.434, 21.981], [9.733, 8.998, 23.513], [7.688, 8.117, 19.074], [4.482, 9.313, 21.689], [7.982, 1.343, 21.499], [4.483, 7.846, 23.085], [0.975, 5.837, 18.814], [6.052, 4.155, 17.857], [0.979, 2.592, 23.085], [1.377, 3.096, 16.026], [6.226, 3.741, 23.508], [6.397, 9.425, 18.43], [3.004, 9.309, 18.003], [8.072, 6.192, 19.249], [7.984, 7.846, 23.086], [7.947, 1.161, 17.703], [6.229, 5.181, 21.984], [2.73, 5.182, 21.991], [4.262, 6.455, 19.402], [0.434, 4.007, 14.634], [0.982, 7.848, 23.09], [9.729, 1.302, 23.456], [5.118, 5.529, 12.638], [2.894, 10.497, 19.837], [4.635, 0.088, 17.848], [9.731, 5.184, 21.991], [7.984, 6.592, 21.503], [4.36, 1.52, 19.186], [4.703, 2.646, 17.357], [5.952, 2.815, 19.487], [7.982, 4.066, 21.698], [7.985, 9.315, 21.693], [2.435, 7.236, 18.176], [2.732, 6.553, 23.461], [4.889, 10.109, 11.026], [2.727, 1.299, 23.446], [0.98, 4.068, 21.703], [6.234, 6.551, 23.456], [4.446, 2.482, 15.361], [9.938, 2.643, 19.59], [4.477, 4.064, 21.693], [7.979, 2.595, 23.085], [9.729, 3.743, 23.517], [3.092, 5.921, 16.227], [2.377, 2.231, 18.743], [0.977, 6.595, 21.507], [6.325, 0.31, 19.847], [0.727, 1.168, 19.143], [7.939, 3.975, 18.55], [7.546, 9.172, 14.74], [9.625, 6.357, 17.664], [8.817, 7.379, 15.326], [4.023, 6.969, 14.931], [6.675, 9.048, 16.414], [5.569, 0.618, 12.735], [1.202, 6.533, 15.663], [0.132, 6.115, 14.076], [8.645, 4.94, 15.453], [5.961, 1.064, 14.647], [3.25, 4.156, 15.379], [3.785, 0.251, 13.371], [4.483, 5.48, 17.667]]}, "structure_after_r2SCAN": {"cell_angstrom": [10.5, 10.5, 29.0], "elements": "Si O O Si O O Si O O O O O O O O O O O Si Si O Si O O O O Si Si O O Si O O Si Si O Si O Si Si O O O O Si Si O O O O O O O Si Si O O O Si Si Si O O Si O O O Si O O O Si O O O O Hf O O O O Hf O O O O Hf O O O O O O Hf O Hf O O Hf O O O O Hf Hf Hf Hf Hf O Hf Hf Hf Hf O Hf Hf Hf O Hf O O O O Hf O Hf O O O O O O O O O O Hf O O Hf O Hf O O O U O U O O O O U O U O O O O O", "tags": "0010011010001101100100001001101110110010011110000110110111001001011101011112112111121122221212222122122211212111212211221112211122121222112221121111111111111111", "positions_angstrom": [[9.808, 4.388, 6.278], [6.827, 3.411, 8.072], [1.581, 8.427, 13.505], [0.954, 9.727, 6.725], [6.502, 7.398, 5.729], [4.868, 6.619, 10.142], [2.886, 4.465, 9.457], [2.878, 5.903, 8.634], [8.615, 7.5, 10.07], [0.759, 0.532, 5.74], [5.803, 4.938, 6.281], [9.678, 7.114, 7.733], [3.201, 4.842, 11.011], [4.797, 8.511, 18.855], [9.866, 4.404, 7.893], [3.421, 8.584, 9.344], [7.592, 1.467, 12.023], [4.779, 7.23, 7.567], [6.358, 0.833, 6.713], [8.056, 1.789, 10.485], [8.28, 4.0, 5.884], [10.03, 7.358, 6.17], [0.396, 3.266, 5.785], [7.738, 0.859, 7.612], [1.192, 10.25, 17.972], [0.888, 8.255, 6.044], [6.811, 3.658, 6.475], [1.834, 8.24, 11.918], [2.719, 5.544, 19.866], [4.859, 0.7, 7.43], [10.26, 4.039, 9.419], [6.192, 4.165, 10.768], [7.369, 4.233, 13.279], [3.263, 0.778, 7.864], [5.852, 3.331, 9.383], [3.271, 7.401, 11.986], [3.914, 7.117, 8.91], [10.159, 9.804, 7.747], [7.732, 3.995, 14.853], [6.037, 6.415, 6.925], [4.265, 3.652, 8.891], [9.039, 10.678, 15.625], [9.131, 3.02, 10.13], [1.417, 3.728, 9.389], [4.121, 6.101, 11.493], [0.844, 1.93, 6.59], [7.196, 6.24, 8.083], [6.655, 10.052, 5.732], [10.175, 5.834, 5.604], [9.337, 6.632, 12.502], [10.138, 5.381, 10.296], [2.39, 1.992, 7.153], [2.313, 9.697, 11.372], [9.033, 1.618, 16.348], [7.415, 8.677, 6.127], [8.279, 9.586, 13.135], [8.538, 2.655, 15.194], [3.205, 0.763, 9.47], [9.21, 0.554, 8.259], [8.287, 7.394, 8.502], [8.585, 6.475, 16.429], [6.299, 2.237, 5.869], [8.869, 8.301, 5.482], [3.502, 9.895, 10.302], [10.222, 1.77, 7.79], [5.642, 9.194, 13.702], [6.474, 1.886, 9.897], [5.984, 4.206, 12.403], [7.6, 8.695, 7.769], [8.866, 0.519, 9.837], [2.43, 9.941, 7.393], [9.803, 6.799, 10.958], [2.826, 1.858, 15.533], [0.647, 7.736, 10.955], [6.168, 5.762, 19.719], [6.289, 9.226, 23.478], [3.582, 8.887, 14.235], [5.104, 2.95, 12.987], [2.791, 9.228, 23.48], [9.902, 5.705, 19.913], [1.331, 5.794, 12.759], [8.003, 2.359, 19.476], [7.198, 6.296, 17.227], [4.535, 6.823, 21.476], [1.618, 4.858, 17.404], [3.195, 9.432, 16.0], [4.534, 2.825, 23.052], [9.787, 6.787, 23.437], [1.037, 9.547, 21.667], [2.787, 3.973, 23.49], [9.723, 0.377, 19.784], [6.285, 1.532, 23.423], [6.36, 4.016, 15.713], [2.788, 10.662, 21.946], [1.03, 1.577, 21.467], [6.289, 10.663, 21.95], [4.533, 1.572, 21.466], [10.521, 2.102, 16.841], [9.788, 10.667, 21.953], [9.789, 9.23, 23.485], [7.72, 8.318, 19.028], [4.538, 9.545, 21.661], [8.038, 1.576, 21.471], [4.539, 8.079, 23.056], [1.044, 6.073, 18.81], [6.133, 4.365, 17.82], [1.035, 2.825, 23.057], [1.552, 3.278, 16.092], [6.282, 3.974, 23.48], [6.415, 9.615, 18.427], [3.046, 9.518, 17.959], [8.132, 6.398, 19.232], [8.04, 8.079, 23.057], [8.03, 1.491, 17.644], [6.286, 5.413, 21.956], [2.786, 5.414, 21.962], [4.331, 6.664, 19.389], [0.602, 4.258, 14.72], [1.038, 8.081, 23.062], [9.785, 1.534, 23.427], [5.166, 5.6, 12.614], [2.937, 10.746, 19.789], [4.68, 0.291, 17.802], [9.787, 5.417, 21.963], [8.041, 6.825, 21.475], [4.427, 1.734, 19.142], [4.829, 2.824, 17.308], [6.016, 3.04, 19.458], [8.038, 4.299, 21.67], [8.041, 9.548, 21.664], [2.508, 7.458, 18.151], [2.788, 6.786, 23.433], [4.951, 10.136, 11.004], [2.783, 1.532, 23.418], [1.036, 4.3, 21.675], [6.29, 6.783, 23.427], [4.573, 2.634, 15.33], [10.026, 2.873, 19.505], [4.533, 4.296, 21.665], [8.036, 2.827, 23.057], [9.785, 3.976, 23.489], [3.169, 6.095, 16.232], [2.442, 2.453, 18.604], [1.033, 6.828, 21.479], [6.388, 0.534, 19.801], [0.8, 1.375, 19.116], [8.011, 4.219, 18.539], [7.593, 9.42, 14.769], [9.686, 6.562, 17.622], [8.868, 7.633, 15.323], [4.076, 7.122, 14.88], [6.702, 9.257, 16.418], [5.659, 0.722, 12.664], [1.306, 6.771, 15.621], [0.194, 6.266, 14.1], [8.712, 5.215, 15.359], [6.147, 1.149, 14.584], [3.401, 4.325, 15.408], [3.885, 0.453, 13.316], [4.562, 5.685, 17.652]]}, "run_times": ["melt and quench of 2 cells with the learned potential PET-MAD, 64 runs (160 atoms): 1,976 to 4,891 s each on 4 vCPUs (AMD EPYC, Intel Xeon).", "r²SCAN relaxation, 128 runs (160 atoms): 357 to 4,882 s each on 16 vCPUs (AMD EPYC, Intel Xeon).", "HSE06 single point, 4 runs (160 atoms): 571 to 777 s each on 16 vCPUs (AMD EPYC)."]}